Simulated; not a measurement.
{"formula": "SiO2", "space_group": "P6_222", "property": "vacancy", "of": {"defect": "O vacancy", "charge": 0}, "method": {"name": "r²SCAN supercell, relaxed in a fixed cell", "program": "dft", "known_error": "In 25 pure metals the vacancy's energy was 0.3 eV from the measured one on average and up to 1.1 eV off, and O's in twelve oxides 0.8 eV and up to 1.9; no alloy or metallic compound was checked, and of magnetic compounds only two oxides, whose O vacancies were 0.3 and 0.9 eV too high."}, "notes": ["It is in a supercell of 72 atoms that repeats every 10.1 Å.", "In the compound the chemical potential of O is at most its element's, and wherever it is lower, the vacancy costs less by as much.", "Only the neutral defect was calculated, though in a crystal with a gap a charged one may cost less.", "The remaining notes are on the crystal's structure and ground state.", "A real form can lie above another if it is made at high pressure or temperature. DFT can also misrank two forms, as r²SCAN puts rutile above anatase, and hcp Co above bcc.", "The gap in r²SCAN is typically 20 to 30% too narrow, by our tests."], "caution": "The crystal's structure or ground state is in some doubt; see the notes after the results.", "structure": {"cell": {"a": 5.06, "c": 5.54}, "sites": [["Si", "3c", 0.5, 0, 0], ["O", "6j", 0.2083, 0.4166, 0.5]], "relaxed_in": "r²SCAN", "starting_structure": "a measured one from the Crystallography Open Database"}, "values": {"formation_energy_with_its_atom_put_in_its_element_eV": 5.81, "the_same_with_no_atom_moved_eV": 6.81, "element_as": "O₂ molecules", "change_of_net_moment_muB": 0.0}, "ground_state": {"method": "r²SCAN", "program": "dft", "energy_above_hull_meV_per_atom": 10, "magnetic_order": "none"}, "notes_on_the_results": {"notes": ["Relaxing moves the nearest atoms: 2 Si by 0.32 Å inwards. The distances that shorten by 0.4 Å or more, to under 3.6 Å, are 1 Si–Si from 3.13 to 2.49 Å, 2 O–Si from 3.77 to 3.23 Å, 2 O–Si from 3.92 to 3.45 Å and 1 O–O from 4.15 to 3.57 Å.", "The crystal's gap in r²SCAN is 6.29 eV, and the vacancy leaves 2.0 electrons in it, about 0.4 eV above the valence band.", "The vacancy is set against the supercell relaxed without it, which lies 0.06 eV under the undistorted crystal. A learned potential (PET-OMat) finds the crystal itself ready to distort, as DFT does, so DFT started from the undistorted crystal. Other minima weren't looked for, and one may be lower.", "The remaining notes are on the crystal's structure and ground state.", "The crystal lies 10 meV per atom above another structure of this formula, a measured one (COD 9005017) in space group P3_221."]}, "run_times": {"this_property": ["The learned potential PET-OMat, relaxations of a supercell with a vacancy (71 atoms, 1 defect position): 2.1 min on 16 vCPUs (AMD EPYC).", "r²SCAN relaxation in a fixed cell, 2 runs (2×2×2 k-mesh): 32 s (71 atoms, 7 steps) and 2.5 min (72 atoms, 11 steps) on 4 vCPUs (Intel Xeon).", "r²SCAN single point, 7 runs: from 3 s (9 atoms, 4×4×4 k-mesh) to 2.5 min (72 atoms, 3×3×3 k-mesh) on 4 vCPUs, summing to 5.8 min.", "Together these used 70 vCPU-minutes.", "Its runs, timed or not, include those on the perfect crystal, but not any shared ones behind its element's energy."]}}